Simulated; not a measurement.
{"formula": "CsScGeTe3", "space_group": "P2_1/m", "property": "electric field gradients and quadrupole couplings", "method": {"name": "r²SCAN+rVV10", "program": "dft", "known_error": "In our tests on 74 crystals, 83 quadrupole couplings of various elements lay typically 10% from the measured ones, and within 25% four times in five, though small ones can be far off."}, "notes": ["The gradients are for atoms at rest. Vzz is the tensor's principal value of largest size. A coupling is the size of eQVzz/h, for the isotope's tabulated quadrupole moment Q (Stone, IAEA, INDC(NDS)-0833, 2021). A site's number counts its element's sites in the structure's order.", "Spin–orbit coupling is left out, which can move the gradients at and beside Te. In our tests it moved some heavy elements' by next to nothing, and Bi's in Bi₂Se₃ by over half.", "The remaining notes are on the crystal's structure and ground state.", "Without spin–orbit coupling, a narrow gap in r²SCAN+rVV10 of a compound of Sb, Te, Hg or Tl can be too wide as well as too narrow.", "With spin–orbit coupling a gap in r²SCAN+rVV10 is usually too narrow, so it needn't be nearer the real one than the gap without."], "structure": {"cell": {"a": 9.548, "b": 4.17, "c": 11.756, "beta": 113.44}, "sites": [["Cs", "2e", 0.0503, 0.25, 0.2746], ["Sc", "2e", 0.5286, 0.25, 0.1549], ["Ge", "2e", 0.4343, 0.25, 0.5516], ["Te", "2e", 0.2984, 0.25, 0.9041], ["Te", "2e", 0.6469, 0.25, 0.7815], ["Te", "2e", 0.7473, 0.25, 0.4198]], "relaxed_in": "r²SCAN+rVV10", "starting_structure": "a calculated one from the Alexandria database"}, "values": {"sites": {"Cs": {"Vzz_1e21_V_per_m2": -6.7, "asymmetry": 0.62, "isotope": "133Cs", "quadrupole_coupling_size_MHz": 0.556, "highest_NQR_line_MHz": 0.114}, "Sc": {"Vzz_1e21_V_per_m2": -0.69, "asymmetry": 0.74, "Vzz_axis": "at 63° to its shortest bond (to Te)", "isotope": "45Sc", "quadrupole_coupling_size_MHz": 3.69, "highest_NQR_line_MHz": 0.745}, "Ge": {"Vzz_1e21_V_per_m2": -6.21, "asymmetry": 0.43, "isotope": "73Ge", "quadrupole_coupling_size_MHz": 29.4, "highest_NQR_line_MHz": 4.83}, "Te1": {"Vzz_1e21_V_per_m2": 0.63, "asymmetry": 0.0}, "Te2": {"Vzz_1e21_V_per_m2": 37.4, "asymmetry": 0.02}, "Te3": {"Vzz_1e21_V_per_m2": -29.3, "asymmetry": 0.61}}}, "ground_state": {"method": "r²SCAN+rVV10", "program": "dft", "energy_above_hull_meV_per_atom": 0, "magnetic_order": "none"}, "run_times": {"this_property": ["r²SCAN+rVV10 single point with electric field gradients (12 atoms, 120 k-points): 23 s on 16 vCPUs (Intel Xeon)."]}}